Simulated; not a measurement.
{"property": "segregation of a dopant, solute or vacancy to a planar fault", "host": "Ir", "host_structure": "fcc", "fault": "intrinsic stacking fault on (1 1 1)", "guest": "Te on a site of Ir", "series": ["Guests on sites of Ir at the intrinsic stacking fault on (1 1 1) in fcc Ir"], "definition": "A segregation energy is that of the cell with the guest at a site, less that with it at the reference, 12.2 Å from the fault's middle. A negative one means that the fault binds the guest.", "method": "r²SCAN, with plane waves and PAW, in a fixed periodic cell of 132 sites, in which the faults lie 24 Å apart and the guest 9.4 Å from its images. The learned potential PET-MAD, which knows no charge, relaxed 15 starts, with the guest or its neighbours pushed off each site. r²SCAN relaxed every atom, from each ideal site, keeping each start's symmetry. The plane waves faded out smoothly about a cutoff of 570 eV, with Gaussian smearing of 0.2 eV, and energies are taken to zero width. It was relaxed on 4×4×1 k-points, and its energy is on 7×7×2. The DFT code's search for lower electronic states ran on each final structure, on the coarser mesh, and included magnetic ones. PBEsol and RPBE repeated the main sites as single points on r²SCAN's structures, at 330 and 330 eV. The structures were scaled by 0.996 for PBEsol and 1.011 for RPBE, which brings the pure host to that functional's own volume. There is no spin–orbit coupling, and no vibration or temperature. Neighbours are listed out to 3.32 Å, or to 1.22 times the nearest one's distance if that is more.", "known_errors": "No segregation energy has been checked directly. The changes that they imply in an intrinsic fault's energy missed their check against four measured alloys of Cu and Ag, with 5 to 10% of solute: all fell, as measured, but the median error was 75% (8 mJ/m²), and the three of Cu fell too far. Wider or longer cells, or denser k-meshes, moved the energies of ten substitutional solutes in nonmagnetic elemental metals by 0.005 eV (5%) on average, and at most by 0.02. Larger cells weren't tried in compounds. A search with three times the starts and no symmetry changed one of 13 cases drawn at random, none of them an interstitial, by over 0.01 eV. That was Ni in TiN, by 0.06, which can leave its site in several directions. A metal's expansion is an estimate, corrected by the finer mesh's stress and a guessed stiffness, and can differ by 0.05 Å from its relaxed structure's.", "segregation_energy_on_the_site_nearest_the_fault's_middle_eV": {"r2SCAN": -0.313, "PBEsol": -0.309, "RPBE": -0.308}, "agreement": "The methods agree on the sign. They span 0.005, or 2% of their mean size.", "sites": [{"height_ang": -1.12, "segregation_energy_eV": {"r2SCAN": -0.313, "PBEsol": -0.309, "RPBE": -0.308}, "r2SCAN": {"without_the_guest": {"stacking": "hexagonal", "neighbours_ang": "9 Ir at 2.718, 3 Ir at 2.741", "bader_charge_e": -0.02}, "neighbours_ang": "3 Ir at 2.756, 6 Ir at 2.771, 3 Ir at 2.792", "move_off_the_site_ang": 0.05, "bader_charge_e": 0.73, "segregation_on_the_coarser_mesh_eV": -0.258}}, {"height_ang": -3.34, "segregation_energy_eV": {"r2SCAN": -0.085, "PBEsol": -0.081, "RPBE": -0.085}, "r2SCAN": {"without_the_guest": {"stacking": "cubic", "neighbours_ang": "6 Ir at 2.715, 6 Ir at 2.719", "bader_charge_e": 0.02}, "neighbours_ang": "3 Ir at 2.751, 6 Ir at 2.756, 3 Ir at 2.792", "move_off_the_site_ang": 0.03, "bader_charge_e": 0.75, "segregation_on_the_coarser_mesh_eV": -0.003}}, {"height_ang": -5.55, "segregation_energy_eV": {"r2SCAN": 0.058}, "r2SCAN": {"without_the_guest": {"stacking": "cubic", "neighbours_ang": "3 Ir at 2.713, 9 Ir at 2.720", "bader_charge_e": 0.0}, "neighbours_ang": "6 Ir at 2.757, 6 Ir at 2.772", "move_off_the_site_ang": 0.01, "bader_charge_e": 0.72, "segregation_on_the_coarser_mesh_eV": 0.118}}, {"height_ang": -10.0, "segregation_energy_eV": {"r2SCAN": 0.005}, "r2SCAN": {"without_the_guest": {"stacking": "cubic", "neighbours_ang": "12 Ir at 2.719", "bader_charge_e": 0.0}, "neighbours_ang": "6 Ir at 2.757, 6 Ir at 2.773", "move_off_the_site_ang": 0.0, "bader_charge_e": 0.72, "segregation_on_the_coarser_mesh_eV": 0.021}}, {"height_ang": -12.22, "role": "the reference", "stands_at_eV": 0.0, "r2SCAN": {"without_the_guest": {"stacking": "cubic", "neighbours_ang": "12 Ir at 2.719", "bader_charge_e": 0.0}, "neighbours_ang": "6 Ir at 2.756, 6 Ir at 2.772", "move_off_the_site_ang": 0.0, "bader_charge_e": 0.72}}], "change_in_the_fault's_energy_for_each_percent_of_those_sites_mJ_per_m2": {"about": "It's an estimate for dilute guests spread at random, with no segregation. One part sums the energies on the 6 atomic planes of Ir nearest the fault, and is uncertain by about 0.8, from the reference alone. The other is from the clean fault's energies in the DFT code under biaxial strains of ±2%, as each per cent changes the lattice by +0.138%, taken as alike along all axes.", "r2SCAN": -19.3, "its_parts": {"from_the_sites": -17.0, "from_the_lattice": -2.3}}, "relaxation_volume_at_the_reference_from_the_cell's_pressure_r2SCAN_ang3": 5.9, "clean_fault_r2SCAN": {"energy_mJ_per_m2": 437, "expansion_along_the_normal_ang": 0.01, "volume_for_each_site_ang3": 14.22}, "perfect_crystal_r2SCAN": {"space_group": "Fm-3m (225)", "unstrained_cell_to_which_the_indices_refer": {"a_ang": 3.845, "b_ang": 3.845, "c_ang": 3.845, "alpha": 90.0, "beta": 90.0, "gamma": 90.0}, "bulk_modulus_at_fixed_shape_and_sites_GPa": 377}, "structures_r2SCAN": {"about": "The atoms are those nearest the guest, in Å from it, with z along the fault's normal.", "cell_ang": [[8.157, -4.709, 0.0], [0.0, 9.419, 0.0], [0.0, 0.0, 24.431]], "at_a_height_of_-1.12_ang": ["Te 0.000 0.000 0.000", "Ir 1.405 0.811 2.228", "Ir 0.000 -1.622 2.228", "Ir -1.405 0.811 2.228", "Ir 1.379 2.402 -0.048", "Ir 2.770 -0.007 -0.048", "Ir -1.391 -2.396 -0.048", "Ir 1.391 -2.396 -0.048", "Ir -2.770 -0.007 -0.048", "Ir -1.379 2.402 -0.048", "Ir 1.380 0.797 -2.293", "Ir 0.000 -1.594 -2.293", "Ir -1.380 0.797 -2.293", "Ir -2.709 -1.564 2.209", "Ir 2.709 -1.564 2.209", "Ir 0.000 3.128 2.209", "Ir -2.711 -1.565 -2.264", "Ir 2.711 -1.565 -2.264", "Ir 0.000 3.130 -2.264", "Ir 0.000 0.000 4.425", "Ir 4.070 2.350 -0.047", "Ir 0.000 -4.700 -0.047", "Ir -4.070 2.350 -0.047", "Ir 1.365 -3.928 2.217", "Ir -2.720 3.146 2.217", "Ir 1.358 -3.930 -2.277", "Ir -2.724 3.141 -2.277", "Ir -1.360 -0.785 -4.484", "Ir 0.000 1.571 -4.484", "Ir 1.360 -0.785 -4.484"], "at_the_reference": ["Te 0.000 0.000 0.000", "Ir 1.378 2.387 0.000", "Ir 2.756 0.000 0.000", "Ir -1.378 -2.387 0.000", "Ir 1.378 -2.387 0.000", "Ir -2.756 0.000 0.000", "Ir -1.378 2.387 0.000", "Ir 1.382 0.798 -2.267", "Ir -1.382 -0.798 2.267", "Ir 1.382 -0.798 2.267", "Ir 0.000 -1.596 -2.267", "Ir 0.000 1.596 2.267", "Ir -1.382 0.798 -2.267", "Ir 2.715 1.567 2.223", "Ir -2.715 -1.567 -2.223", "Ir 0.000 -3.135 2.223", "Ir 2.715 -1.567 -2.223", "Ir -2.715 1.567 2.223", "Ir 0.000 3.135 -2.223", "Ir 4.078 2.355 0.000", "Ir 0.000 4.709 0.000", "Ir 4.078 -2.355 0.000", "Ir 2.724 -3.143 2.230", "Ir 1.360 -3.931 -2.230", "Ir -1.360 3.931 2.230", "Ir -2.724 3.143 -2.230", "Ir 1.361 0.786 4.456", "Ir -1.361 -0.786 -4.456", "Ir 0.000 -1.572 4.456", "Ir 1.361 -0.786 -4.456"]}, "run_times": ["r²SCAN relaxation of the perfect crystal, in the DFT code (1 atoms): 14 s on 8 vCPUs (AMD EPYC).", "r²SCAN relaxation of a fault, with single points of it and of the perfect crystal, in the DFT code, in which at least one calculation stopped for want of memory (11 atoms): 489 s on 16 vCPUs (AMD EPYC).", "a search of a guest's sites and forms on the learned potential PET-MAD (132 atoms): 60 s on 16 vCPUs (AMD EPYC).", "r²SCAN runs of the wide cell without a guest, in the DFT code, 2 runs (132 atoms): 134 to 470 s each on 16 vCPUs (AMD EPYC).", "r²SCAN relaxation and single point of a guest at one site, in the DFT code, 5 runs (132 atoms): 2,392 to 3,462 s each on 16 vCPUs (AMD EPYC, Intel Xeon).", "PBEsol search for the perfect crystal's volume, in the DFT code (1 atoms): 5 s on 8 vCPUs (AMD EPYC).", "PBEsol single points on r²SCAN's structures, in the DFT code, 3 runs (132 atoms): 518 to 879 s each on 16 vCPUs (AMD EPYC, Intel Xeon).", "RPBE search for the perfect crystal's volume, in the DFT code (1 atoms): 4 s on 8 vCPUs (AMD EPYC).", "RPBE single points on r²SCAN's structures, in the DFT code, 3 runs (132 atoms): 365 to 878 s each on 16 vCPUs (AMD EPYC, Intel Xeon)."]}